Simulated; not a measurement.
{"formula": "BiScIn2S6", "space_group": "P2_1/m", "property": "refractive index and optical absorption", "method": {"name": "r²SCAN+rVV10 by independent particles, moved to HSE06's gap, without excitons, local fields, phonons or spin–orbit coupling", "program": "dft", "known_error": "In our tests on 54 crystals with direct gaps over 1.2 eV, it missed the refractive index measured below the gap by 3% on average, while Abbe numbers were about a quarter too high, and absorption near the edge was often only half the measured."}, "notes": ["Local fields would lower the index and the absorption most for light polarised perpendicular to its layers. In our tests on four layered semiconductors, that index less the one within the layers was 0.2 to 0.6 too high, so a large birefringence may be half the real one, and a small one many times too small or of the wrong sign. If p, d or f levels of Bi form a band edge, spin–orbit coupling mixes them, which can brighten a weak or forbidden transition, though not one that parity forbids.", "The onsets share the error of HSE06's gap. In our tests on 56 compounds of Tl, Pb or Bi, HSE06 without spin–orbit coupling missed the measured gap by 0.5 eV on average, and was usually too wide.", "Coordinates of k are in the reciprocal axes of the conventional cell.", "The remaining notes are on the crystal's structure and ground state.", "Without spin–orbit coupling, the gap in r²SCAN+rVV10 of a compound of Pb, Bi or Po can be far wider than the real one, as it is in PbTe and Bi₂Te₃.", "With spin–orbit coupling a gap in r²SCAN+rVV10 is usually too narrow, so it needn't be nearer the real one than the gap without."], "caution": "Some of these results are doubtful; see the notes after them.", "structure": {"cell": {"a": 11.284, "b": 3.818, "c": 12.759, "beta": 115.91}, "sites": [["Bi", "2e", 0.2114, 0.25, 0.1094], ["Sc", "2e", 0.1802, 0.25, 0.6107], ["In", "2e", 0.5974, 0.25, 0.1416], ["In", "2e", 0.9804, 0.25, 0.752], ["S", "2e", 0.0183, 0.25, 0.3935], ["S", "2e", 0.2332, 0.25, 0.8258], ["S", "2e", 0.5734, 0.25, 0.9182], ["S", "2e", 0.6722, 0.25, 0.3698], ["S", "2e", 0.7435, 0.25, 0.7293], ["S", "2e", 0.9682, 0.25, 0.0921]], "relaxed_in": "r²SCAN+rVV10", "starting_structure": "a calculated one from the Open Quantum Materials Database"}, "values": {"refractive_index_at_long_wavelengths": 2.7, "electronic_permittivity": 7.3, "refractive_index_at_589_nm": 2.96, "refractive_index_at_589_nm_by_polarisation": {"at 43° from c": 2.87, "at 17° from a": 2.99, "along b": 3.03}, "birefringence_at_long_wavelengths": 0.13, "birefringence_at_589_nm": 0.164, "abbe_number": null, "onset_of_direct_absorption_at_1_per_μm_eV": 2.75, "onset_above_band_gap_eV": 0.27, "onset_of_direct_absorption_at_10_per_μm_eV": 3.14, "direct_absorption_at_589_nm_per_μm": 0, "efficiency_of_an_ideal_solar_cell_0.5_μm_thick_by_direct_absorption_percent": 7.1}, "ground_state": {"method": "r²SCAN+rVV10", "program": "dft", "energy_above_hull_meV_per_atom": 76, "magnetic_order": "none"}, "notes_on_the_results": {"notes": ["Every transition is moved up by 0.48 eV, which makes the least direct gap 2.71 eV, as in HSE06. The band gap in HSE06 is 2.48 eV, and without phonons nothing is absorbed between the two.", "The transition across r²SCAN+rVV10's least direct gap, at a point near k = (0.27, 0, 0.27), is weak: its Kane energy 2|p|²/m is 0.13 eV, as a mean over polarisations. The first transition at that point whose mean Kane energy is 1 eV or more lies 0.84 eV higher.", "The polarisations' onsets lie close together: their spread, from where one reaches 1 per μm to where all do, is 0.06 eV.", "Up to 10 eV, the mean ε₂, smoothed by 0.1 eV, has peaks of 13 at 4.5 eV and 6.7 at 6.9 eV.", "The mean index rises by 0.2737 from 656 to 486 nm, for an Abbe number of 7.2, which doesn't count, since the crystal absorbs at or near those wavelengths.", "Sunlight (AM1.5G) offers 6.4 mA/cm² above the band gap of 2.48 eV, of which a film 500 nm thick on a mirror, with no reflection at its front, absorbs 3.5 by direct transitions. With only the radiative loss of a perfect absorber with that gap, a film's efficiency would be 7.1%.", "Spin–orbit coupling, which is left out, narrows the least direct gap by 0.40 eV, and may move the onsets by as much. A solar cell's efficiency could be far from this one.", "The remaining notes are on the crystal's structure and ground state.", "The crystal's relaxation moved far from the starting structure."]}, "run_times": {"this_property": ["HSE06 single point with band energies (20 atoms, 18 k-points, bands at 13 k-points): 42 s on 16 vCPUs (AMD EPYC).", "r²SCAN+rVV10 single point with independent-particle optics (20 atoms, 40 k-points, 20-point k-mesh for the optics, 189 bands, k·p interpolation between the k-points): 32 s on 16 vCPUs (AMD EPYC).", "r²SCAN+rVV10 single point with independent-particle optics (20 atoms, 40 k-points, 1 k-point for the optics, 45 empty bands): 22 s on 16 vCPUs (AMD EPYC).", "Together these used 26 vCPU-minutes."]}}